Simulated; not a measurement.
{"formula": "K3NiCl6", "space_group": "P4/mnc", "property": "electric field gradients and quadrupole couplings", "method": {"name": "r²SCAN+U+rVV10 (U = 2.4 eV on Ni)", "program": "our DFT code", "known_error": "In our tests on 74 crystals, none a known magnet or with a U, 83 quadrupole couplings lay typically 10% from the measured ones, but small ones can be far off, and in four salts with nearly degenerate d orbitals Fe's Mössbauer splittings were mostly 1.6 to 3 times too large."}, "notes": ["The gradients are for atoms at rest. Vzz is the tensor's principal value of largest size. A coupling is the size of eQVzz/h, for the isotope's tabulated quadrupole moment Q (Stone, IAEA, INDC(NDS)-0833, 2021). A site's number counts its element's sites in the structure's order.", "The gradient at Ni is less sure than the known error says. In our repeats of gradients over 0.3 × 10²¹ V/m² that passed our other checks, our DFT code's and VASP's sizes differed by over a quarter at 17 of 48 sites of Ni and 12 of 44 of Ir, against 4% of all others.", "The gradients are those of the magnetic state, whose order, uneven filling of the orbitals or slight distortion can give a site a gradient or an asymmetry that the structure's symmetry forbids. Where it makes a site's atoms differ, the largest is given. An NQR line leaves out the hyperfine field of that order, which would split it.", "The remaining notes are on the crystal's structure and ground state.", "In our tests on five chlorides and bromides, the gap in r²SCAN with a U was up to 1.5 eV too narrow.", "r²SCAN+U+rVV10 can choose the wrong magnetic order, or give one to a crystal that really has none."], "caution": "The crystal's structure or ground state is in some doubt; see the notes after the results.", "values": {"sites": {"K1": {"Vzz_1e21_V_per_m2": -0.82, "asymmetry": 0.0, "isotope": "39K", "quadrupole_coupling_size_MHz": 1.2, "highest_NQR_line_MHz": 0.6}, "K2": {"Vzz_1e21_V_per_m2": 1.27, "asymmetry": 0.62, "isotope": "39K", "quadrupole_coupling_size_MHz": 1.85, "highest_NQR_line_MHz": 0.985}, "Ni": {"Vzz_1e21_V_per_m2": -1.76, "asymmetry": 0.0, "isotope": "61Ni", "quadrupole_coupling_size_MHz": 6.88, "highest_NQR_line_MHz": 3.44}, "Cl1": {"Vzz_1e21_V_per_m2": 7.22, "asymmetry": 0.0, "Vzz_axis": "along c (towards a neighbouring Ni)", "isotope": "35Cl", "quadrupole_coupling_size_MHz": 14.3, "highest_NQR_line_MHz": 7.13}, "Cl2": {"Vzz_1e21_V_per_m2": 20.9, "asymmetry": 0.09, "Vzz_axis": "at right angles to c (towards a neighbouring Ni)", "isotope": "35Cl", "quadrupole_coupling_size_MHz": 41.2, "highest_NQR_line_MHz": 20.6}}}, "structure": {"cell": {"a": 6.965, "c": 11.001}, "sites": [["K", "2a", 0, 0, 0], ["K", "4d", 0, 0.5, 0.25], ["Ni", "2b", 0, 0, 0.5], ["Cl", "4e", 0, 0, 0.2704], ["Cl", "8h", 0.2033, 0.3782, 0]], "relaxed_in": "r²SCAN+U+rVV10 (U = 2.4 eV on Ni)", "starting_structure": "a calculated one from the Alexandria database"}, "ground_state": {"method": "r²SCAN+U+rVV10", "program": "our DFT code", "energy_above_hull_meV_per_atom": 95, "magnetic_order": "ferromagnetic", "kind_of_order_is_decided_in_this_method": false}, "notes_on_the_results": {"notes": ["By Löwdin's projections, Cl1's p orbital along the axis of Vzz holds 1.82 electrons, and the two across it 1.95 each on average; Cl2's p orbital along the axis of Vzz holds 1.62 electrons, and the two across it 1.96 each on average. These counts move charge from anions to cations, so they compare only between sites with like neighbours, and to about 0.03 electron. In our tests such counts followed large changes of a gradient, but not always those of about 10%.", "The remaining notes are on the crystal's structure and ground state.", "The magnetic order is undecided, since the lowest states are too close to rank with confidence.", "The electrons with a U may settle in several states, and this is the lowest that a search found in this cell."]}, "run_times": {"this_property": ["Our DFT code, r²SCAN+U+rVV10 single point with electric field gradients (20 atoms, 72 k-points, spin-polarised): 18 s on 16 vCPUs (AMD EPYC).", "Our DFT code, r²SCAN+U+rVV10 single point (20 atoms, 72 k-points, spin-polarised): 34 s on 16 vCPUs (AMD EPYC).", "Together these used 14 vCPU-minutes."]}}